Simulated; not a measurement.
{"formula": "Rb2Na2IrO4", "space_group": "P2_1/c", "property": "relaxed structure and formation energy", "method": {"name": "r²SCAN", "program": "dft", "known_error": "On oxides and halides in our tests, it missed measured formation enthalpies by 0.07 eV per atom and volumes by 1% on average. Its competing phases and elements may have used one too. Put on one zero, their energies agreed within 0.13 meV per atom in nine of ten, but about one magnetic run in fifty ended in another state."}, "notes": ["A learned potential took the relaxation's first steps, and DFT finished it. No distortion of lower symmetry was looked for, except any that an order of spins or orbitals brings, so the crystal may be unstable against one.", "The values with spin–orbit coupling rest on a further run, with no atom moved and the spins started along c. All the others leave it out.", "The hull is built from a list of measured and predicted phases of these elements, in the same method. Most of those were relaxed by a learned potential and then loosely by DFT, which in a few left the potential's cell as it was.", "In our tests the cohesive energies of 22 transition metals missed by 0.4 eV per atom on average, and a compound carries its elements' errors in proportion.", "A label such as Rb1 counts that element's sites, in the structure's order.", "The formation energy is relative to bcc Rb, bcc Na, fcc Ir and O₂ molecules.", "Our list of phases has no other structure of this formula, so none was compared.", "Its gap is called direct or indirect in the zone of the magnetic cell, which is twice as large as the crystal's primitive cell and folds its bands.", "With spin–orbit coupling a gap in r²SCAN is usually too narrow, so it needn't be nearer the real one than the gap without.", "The magnetic orders were compared without spin–orbit coupling, which is strong on Ir, and can change which is lowest.", "r²SCAN can choose the wrong magnetic order, or give one to a crystal that really has none."], "caution": "Some of these results are doubtful; see the notes after them.", "structure": {"cell": {"a": 6.276, "b": 10.962, "c": 9.789, "beta": 115.68}, "sites": [["Rb", "4e", 0.1472, 0.1325, 0.2723], ["Rb", "4e", 0.1763, 0.6328, 0.0057], ["Na", "4e", 0.0642, 0.1095, 0.9113], ["Na", "4e", 0.4417, 0.6115, 0.4096], ["Ir", "4e", 0.4913, 0.1332, 0.7375], ["O", "4e", 0.2317, 0.0479, 0.746], ["O", "4e", 0.2465, 0.7214, 0.7631], ["O", "4e", 0.2832, 0.2284, 0.5689], ["O", "4e", 0.2915, 0.5445, 0.5869]], "relaxed_in": "r²SCAN", "before_relaxation": {"source": "a calculated one from the Materials Project", "space_group": "P2_1/c", "cell": {"a": 6.245, "b": 10.984, "c": 9.775, "beta": 115.33}, "sites": [["Rb", "4e", 0.1496, 0.131, 0.2744], ["Rb", "4e", 0.1765, 0.6335, 0.0045], ["Na", "4e", 0.0656, 0.1097, 0.9126], ["Na", "4e", 0.4394, 0.6109, 0.4078], ["Ir", "4e", 0.4915, 0.1334, 0.738], ["O", "4e", 0.2292, 0.0467, 0.7447], ["O", "4e", 0.2436, 0.7227, 0.7608], ["O", "4e", 0.284, 0.2297, 0.5695], ["O", "4e", 0.2912, 0.544, 0.5861]]}}, "values": {"formation_energy_eV_per_atom": -1.407, "energy_above_hull_meV_per_atom": 0, "cohesive_energy_eV_per_atom": 3.87, "band_gap_eV": 1.19, "gap_is_direct": true, "least_direct_gap_eV": 1.19, "density_g_per_cm3": 5.18, "volume_Å3_per_atom": 16.86, "magnetic_order": "antiferromagnetic", "kind_of_order_is_decided_in_this_method": true, "net_moment_μB_per_formula_unit": 0.0, "formation_energy_with_spin_orbit_eV_per_atom": -1.411, "band_gap_with_spin_orbit_eV": 1.09, "dimensions_of_bonding": 3, "is_polar": false, "nearest_neighbours_Å": {"Ir–O": 1.91, "Na–O": 2.31, "Rb–O": 2.77}, "neighbours": {"Rb1": "5 O at 2.84 to 3.05 Å [2 more O at 3.53 to 3.57 Å]", "Rb2": "5 O at 2.77 to 2.98 Å [1 more O at 3.63 Å]", "Na1 and Na2": "5 O at 2.31 to 2.42 Å [more O from 3.17 Å]", "Ir": "4 O (3 at 1.91 and 1 at 1.93 Å) [IrO₄ square]", "O1, O2 and O3": "1 Ir at 1.91 Å, 2 Na at 2.31 to 2.41 Å and 3 Rb at 2.77 to 3.04 Å", "O4": "1 Ir at 1.93 Å, 4 Na at 2.35 to 2.42 Å and 1 Rb at 3.05 Å"}, "shortest_distances_of_other_pairs_Å": {"Na–Na": 2.82, "Rb–Na": 3.16, "Na–Ir": 3.25, "Rb–Ir": 3.47, "Rb–Rb": 3.56}, "lowest_mixture_of_other_formulas": [{"formula": "Rb3NaIrO4", "space_group": "C2/c", "share_of_atoms": 0.667, "formation_energy_eV_per_atom": -1.373, "structure_is_by_analogy": true}, {"formula": "Na4IrO4", "space_group": "I4/m", "share_of_atoms": 0.333, "formation_energy_eV_per_atom": -1.438, "structure_is_from": "the Materials Project"}], "energy_above_that_mixture_meV_per_atom": -13}, "notes_on_the_results": {"notes": ["Through its 5 O, Na1 shares edges with 3 Na and 1 Ir, and corners with 3 Na (Na–O–Na 125 to 158°) and 3 Ir. Through its 5 O, Na2 shares edges with 3 Na and 2 Ir, and corners with 3 Na (Na–O–Na 125 to 158°) and 1 Ir. Through its 4 O, Ir shares edges with 3 Na, and corners with 4 Na. That count leaves out Rb.", "The relaxed crystal is itself among the listed phases, one from the Materials Project, and the Materials Project or the COD lists a sample in its space group.", "Its band edges weren't searched for again with spin–orbit coupling, so its gap with that may be too wide.", "Without a U, the gap in r²SCAN of a compound with moments on an open d shell can be several times too narrow."]}, "run_times": {"relaxation_and_ground_state": ["The learned potential PET-MAD, first guess at the structure, which DFT may not use (36 atoms): 12 s on 4 vCPUs (AMD EPYC).", "r²SCAN single point, 23 runs: from 10 s (36 atoms, 36 k-points, light settings) to 88 s (72 atoms, 36 k-points, spin-polarised) on 16 vCPUs (AMD EPYC), summing to 12 min.", "r²SCAN relaxation (36 atoms, 36 k-points, spin-polarised, 6 steps): 39 s on 16 vCPUs (AMD EPYC).", "r²SCAN single point with band energies, 3 runs (72 atoms, spin-polarised): from 49 s (6 k-points, bands at 15 k-points) to 2.3 min (36 k-points, bands at 39 k-points) on 16 vCPUs (AMD EPYC), summing to 5.5 min.", "r²SCAN+SOC single point with band energies (72 atoms, 6 k-points, bands at 15 k-points): 31 min on 16 vCPUs (AMD EPYC).", "Together these used 13 vCPU-hours."]}}